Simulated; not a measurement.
{"formula": "SnCl2", "space_group": "Pnma", "property": "the gap and the moments in a hybrid functional", "method": {"name": "a hybrid functional, starting from the crystal as relaxed in r²SCAN+rVV10", "program": "dft", "settings": {"hybrid": "B3LYP"}, "run_in": "B3LYP", "as_run": ["The DFT code calculated the crystal as relaxed in r²SCAN+rVV10, with no atom moved, in B3LYP, which has 20% exact exchange at every range, with parameters fitted to molecules."], "in_general": "Bands and any moments are made self-consistent in the hybrid from the ground state's magnetic order, with atoms held and without spin–orbit coupling. The less a crystal screens, the more exact exchange it needs. In our tests against 125 nonmagnetic solids' measured gaps, HSE06 was mostly nearer where PBE0 gave under 5 eV, which averaged 0.5 too wide. PBE0 was nearer above. Beyond 6.5 eV both fell short. The DFT code gives the levels and the moments, and our own scripts find the band edges among them."}, "notes": ["The DFT code calculated the crystal as relaxed in r²SCAN+rVV10, with no atom moved, in B3LYP, which has 20% exact exchange at every range, with parameters fitted to molecules."], "structure": {"cell": {"a": 7.828, "b": 4.315, "c": 9.305}, "sites": [["Sn", "4c", 0.2306, 0.25, 0.0708], ["Cl", "4c", 0.0226, 0.25, 0.848], ["Cl", "4c", 0.143, 0.25, 0.4222]], "relaxed_in": "r²SCAN+rVV10", "starting_structure": "a measured one from the Crystallography Open Database"}, "values": {"band_gap_by_B3LYP_in_eV": 4.4}, "notes_on_the_results": {"notes": ["Band gap (B3LYP): 4.40 eV, indirect, from a point near k = (0, 0.33, 0) to the zone-boundary point k = (0.5, 0, 0.5). The least direct gap is 4.63 eV, at a point near k = (0.43, 0, 0.22). r²SCAN+rVV10's own gap is 3.37 eV, and its least direct gap is 3.60 eV. Here k is in the reciprocal axes of the conventional cell."]}, "run_times": {"this_calculation": ["B3LYP single point with band energies (12 atoms, 20 k-points, bands at 6 k-points): 99 s on 16 vCPUs (AMD EPYC)."]}}